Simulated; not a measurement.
{"formula": "Cs3Hg2F7", "space_group": "I4/mmm", "property": "electric field gradients and quadrupole couplings", "method": {"name": "r²SCAN", "program": "dft", "known_error": "These runs use's own PAW data, which differ from the ground state's."}, "notes": ["The gradients are for atoms at rest. Vzz is the tensor's principal value of largest size. A coupling is the size of eQVzz/h, for the isotope's tabulated quadrupole moment Q (Stone, IAEA, INDC(NDS)-0833, 2021). A site's number counts its element's sites in the structure's order.", "Spin–orbit coupling is left out, which can move the gradients at and beside Hg. In our tests it moved some heavy elements' by next to nothing, and Bi's in Bi₂Se₃ by over half.", "We haven't compared a gradient at Hg with measurement, so the known error doesn't cover it.", "The remaining notes are on the crystal's structure and ground state.", "The gap of a halide in r²SCAN is typically 25 to 35% too narrow, by our tests.", "With spin–orbit coupling a gap in r²SCAN is usually too narrow, so it needn't be nearer the real one than the gap without."], "values": {"sites": {"Cs1": {"Vzz_1e21_V_per_m2": 0.98, "asymmetry": 0.0, "isotope": "133Cs", "quadrupole_coupling_size_MHz": 0.082, "highest_NQR_line_MHz": 0.018}, "Cs2": {"Vzz_1e21_V_per_m2": -3.59, "asymmetry": 0.0, "isotope": "133Cs", "quadrupole_coupling_size_MHz": 0.297, "highest_NQR_line_MHz": 0.064}, "Hg": {"Vzz_1e21_V_per_m2": -6.34, "asymmetry": 0.0, "Vzz_axis": "along c (towards a neighbouring F)", "isotope": "201Hg", "quadrupole_coupling_size_MHz": 59.3, "highest_NQR_line_MHz": 29.7}, "F1": {"Vzz_1e21_V_per_m2": 12.6, "asymmetry": 0.0}, "F2": {"Vzz_1e21_V_per_m2": 7.77, "asymmetry": 0.0}, "F3": {"Vzz_1e21_V_per_m2": 11.0, "asymmetry": 0.03}}}, "structure": {"cell": {"a": 4.619, "c": 23.625}, "sites": [["Cs", "2a", 0, 0, 0], ["Cs", "4e", 0, 0, 0.1835], ["Hg", "4e", 0, 0, 0.4032], ["F", "2b", 0, 0, 0.5], ["F", "4e", 0, 0, 0.3079], ["F", "8g", 0, 0.5, 0.0949]], "relaxed_in": "r²SCAN", "starting_structure": "a calculated one, made by putting other elements into a structure from the Materials Project or the Crystallography Open Database and relaxing it with the learned potential PET-OMat"}, "ground_state": {"method": "r²SCAN", "program": "dft", "energy_above_hull_meV_per_atom": 0, "magnetic_order": "none"}, "run_times": {"this_property": ["r²SCAN single point with electric field gradients (12 atoms, 144 k-points): 40 s on 4 vCPUs (Intel Xeon)."]}}